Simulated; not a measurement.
{"formula": "ScHfMn4", "space_group": "F-43m", "property": "orbital make-up of the electronic states", "method": {"name": "r²SCAN, with Löwdin's projections of the states", "program": "our DFT code", "known_error": "In our tests on 61 crystals, our DFT code and VASP agreed within 0.05 eV on a centre and 1 point on a share nine times in ten, but another choice of orbitals often changes a share by 10 to 60% of itself, and typically moves a centre by 0.1 eV, or by 0.3 for an early metal's d and 0.7 for a metal's p."}, "notes": ["Our DFT code projects the states on free atoms' orbitals, made orthogonal by Löwdin's method, and our own script averages over energy, so counts and shares are approximate.", "A shell's centre is the mean energy of the middle 80% of its filled states, over all its element's atoms, and its marks are the means around their 10% and 90% points. Its count includes its share of the bonds, so a formally empty shell has one too.", "Energies are from the Fermi level, and states are counted down to −12 eV, or −17 for Sc 3d and Hf 5d. A shell may have gaps between its marks, so its centre is a mean and needn't be a level. Weight in a distant band can pull a mark far out, and the centre too.", "Densities of states are of both spins, and are converged to about 5%, except beside narrow peaks and in dips. Those at the Fermi level are averaged over about 0.1 eV, so beside a steep edge they take in its tail.", "The rest of the states lies in shells that aren't named, such as most elements' outer s, or in no orbital, as between the atoms. Most metals' empty p shells aren't projected on, so their neighbours' counts and shares take in part of that weight.", "The d shell of Sc is wide enough to take in part of the neighbours' states, so its weight in the filled states and at the Fermi level can be too high.", "These states are calculated without spin–orbit coupling, which would split Hf 5d.", "The remaining notes are on the crystal's structure and ground state.", "r²SCAN can give a metal moments that are too large, or that the real one lacks, and can choose the wrong order.", "r²SCAN's large moments on Mn made several metals' volumes over 5% too large in our tests."], "caution": "The crystal's structure or ground state is in some doubt; see the notes after the results.", "values": {"filled_shells": {"Sc 3d": {"electrons_per_atom": 2.0, "centre_eV": -1.68, "lower_mark_eV": -4.1, "upper_mark_eV": -0.3}, "Hf 5d": {"electrons_per_atom": 3.3, "centre_eV": -1.86, "lower_mark_eV": -4.1, "upper_mark_eV": -0.4}, "Mn 3d": {"electrons_per_atom": 5.7, "centre_eV": -2.81, "lower_mark_eV": -4.1, "upper_mark_eV": -0.9}}, "states_at_the_fermi_level_per_eV_per_atom": 0.63, "mean_states_per_eV_per_atom_in_ranges_from_the_fermi_level": {"−1.5 to 0 eV": 0.92, "−0.3 to 0 eV": 0.79, "0 to 0.3 eV": 0.56, "0 to 1.5 eV": 1.22}, "shares_at_the_fermi_level_percent": {"Mn 3d": 46, "Hf 5d": 18, "Sc 3d": 16, "the rest": 20}, "states_at_the_fermi_level_per_eV_per_atom_of_its_element": {"Sc 3d": 0.6, "Hf 5d": 0.67, "Mn 3d": 0.44}}, "structure": {"cell": {"a": 7.271}, "sites": [["Sc", "4a", 0, 0, 0], ["Hf", "4c", 0.25, 0.25, 0.25], ["Mn", "16e", 0.6249, 0.6249, 0.6249]], "relaxed_in": "r²SCAN", "starting_structure": "a calculated one from the Alexandria database"}, "ground_state": {"method": "r²SCAN", "program": "our DFT code", "energy_above_hull_meV_per_atom": 38, "magnetic_order": "antiferromagnetic"}, "notes_on_the_results": {"notes": ["Within 1.5 eV of the Fermi level the density of states, per eV and atom and averaged over about 0.1 eV, is highest (2.10) at +0.85 eV. It stays above half of that from +0.38 to +1.13 eV. Within 1.5 eV of the Fermi level it is lowest (0.52) at +0.15 eV.", "The remaining notes are on the crystal's structure and ground state.", "In its magnetic order, a distortion strains the crystal by up to 2.7%, which is averaged out in the structure that is given."]}, "run_times": {"this_property": ["Our DFT code, r²SCAN single point with density of states (6 atoms, 10×10×10 k-mesh, 18×18×18 k-mesh for the density of states, spin-polarised): 1.9 min on 16 vCPUs (AMD EPYC)."]}}